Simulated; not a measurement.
{"formula": "Ba2Pt6CuSi", "space_group": "R-3m", "property": "Bader charges", "method": {"name": "r²SCAN, with Bader's analysis of the density", "program": "our DFT code", "known_error": "In our tests on over 100 crystals, our DFT code's and VASP's mean charges of an element differed by 0.01 e in the median, and by about 0.3 e at most, in perchlorates, where our DFT code's match a calculation with all the electrons."}, "notes": ["A Bader charge is not an oxidation state: in a salt it's usually smaller, and in an alloy it also counts how the atoms share the space.", "Our own script averages the atoms' charges, and gives any maximum of the density on a bond between two like atoms of a non-metal or metalloid to those atoms.", "Electrons between the atoms, as in an electride, count as an atom's unless the density has a maximum there.", "The values leave out spin–orbit coupling."], "structure": {"cell": {"a": 6.834, "c": 15.419}, "sites": [["Ba", "6c", 0, 0, 0.1997], ["Pt", "18h", 0.1322, 0.8678, 0.621], ["Cu", "3a", 0, 0, 0], ["Si", "3b", 0, 0, 0.5]], "relaxed_in": "r²SCAN", "starting_structure": "a calculated one from the Alexandria database"}, "values": {"mean_charges_e": {"Ba": 1.37, "Pt": -0.7, "Cu": 0.15, "Si": 1.33}, "mean_basin_volumes_Å3": {"Ba": 24.6, "Pt": 22.8, "Cu": 11.6, "Si": 10.4}}, "ground_state": {"method": "r²SCAN", "program": "our DFT code", "energy_above_hull_meV_per_atom": 81, "magnetic_order": "none"}, "run_times": {"this_property": ["Our DFT code, r²SCAN single point with Bader charges (10 atoms, 8×8×8 k-mesh): 44 s on 4 vCPUs (Intel Xeon)."]}}